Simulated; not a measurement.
{"formula": "Rb3CeAc2Se6", "space_group": "C2/m", "property": "effective masses", "method": {"name": "r²SCAN+rVV10 without spin–orbit coupling or phonons, as the bare bands' conductivity masses, averaged over each edge's carriers at 300 K", "program": "The DFT code and BoltzTraP2 26.3.1"}, "notes": ["A carrier's mass is the harmonic mean over directions.", "The distance to the next band is the least at one k-point, among the states within 0.1 eV of the edge.", "A density-of-states mass is that of one band with both spins which would hold as many carriers.", "Spin–orbit coupling on its heavy atoms can change the masses markedly.", "The moments are held in their order, which a real crystal may have lost at 300 K. Another order, even of nearly the same energy, can halve or double a heavy mass.", "Values are capped at 50 mₑ. A heavier mass is only rough, and the interpolation's noise can make it far too light.", "Coordinates of k are in the reciprocal axes of the conventional cell.", "The remaining notes are on the crystal's structure and ground state.", "r²SCAN leaves the 4f electron of trivalent Ce at the Fermi level, which can make an insulator a metal. A partly filled 4f shell has several states in r²SCAN, and a calculation can end in one that is up to 0.1 eV per atom above the lowest.", "r²SCAN+rVV10 can choose the wrong magnetic order, or give one to a crystal that really has none."], "caution": "Some of these results are doubtful; see the notes after them.", "values": {"electron_mass_mₑ": 25, "electron_masses_by_direction_mₑ": {"along a": 18, "along b": 18, "normal to the ab plane": "over 50"}, "electron_density_of_states_mass_mₑ": 15, "effective_density_of_conduction_states_at_300_K_per_cm3": 1.4e+21, "conduction_bottom_at": "zone-boundary point k = (0, 1, 0.5)", "distance_to_the_next_conduction_band_of_its_spin_eV": 0.0, "distance_to_the_conduction_bottom_of_the_other_spin_eV": 0.17, "hole_mass_mₑ": "over 50", "hole_masses_by_direction_mₑ": {"at 5° from [10−1]": "over 50", "along b": "over 50", "at 9° from [101]": "over 50"}, "hole_density_of_states_mass_mₑ": 19, "effective_density_of_valence_states_at_300_K_per_cm3": 2.1e+21, "valence_top_at": "Γ", "distance_to_the_next_valence_band_of_its_spin_eV": 1.54, "distance_to_the_valence_top_of_the_other_spin_eV": 1.51}, "structure": {"cell": {"a": 7.825, "b": 13.555, "c": 8.316, "beta": 108.32}, "sites": [["Rb", "2a", 0, 0, 0], ["Rb", "4g", 0, 0.3321, 0], ["Ce", "2d", 0, 0.5, 0.5], ["Ac", "4h", 0, 0.1666, 0.5], ["Se", "4i", 0.2461, 0, 0.7082], ["Se", "8j", 0.2313, 0.3382, 0.7083]], "relaxed_in": "r²SCAN+rVV10", "starting_structure": "a calculated one from the Alexandria database"}, "ground_state": {"method": "r²SCAN+rVV10", "program": "dft", "energy_above_hull_meV_per_atom": 3, "magnetic_order": "ferromagnetic", "kind_of_order_is_decided_in_this_method": false}, "notes_on_the_results": {"notes": ["Electrons, whose edge lies at the zone-boundary point k = (0, 1, 0.5): 17.5 mₑ along a, 17.7 along b and 190 normal to the ab plane, with a harmonic mean of 25.2. Their density-of-states mass, that of one band with both spins which would hold as many carriers as all their valleys do, is 14.6 mₑ. At the edge's own wavevector, the next band of its spin lies 0.05 eV higher. Among the states within 0.1 eV of the edge, that vertical distance falls to zero. The other spin's edge lies about 0.17 eV higher.", "The valence band comes within 0.02 eV of its top at the zone-boundary point k = (0, 1, 0.5) too.", "Holes, whose edge lies at Γ: 2700 mₑ at 5° from [10−1], 3900 along b and 4300 at 9° from [101], with a harmonic mean of 3500. Their band comes within 0.02 eV of that edge at the zone-boundary point k = (0, 1, 0.5), where the gap counts as direct. Their density-of-states mass, that of one band with both spins which would hold as many carriers as all their valleys do, is 18.8 mₑ. At the edge's own wavevector, the next band of its spin lies 1.54 eV lower. Among the states within 0.1 eV of the edge, that vertical distance is no smaller. The other spin's edge lies about 1.51 eV lower.", "HSE06 puts the conduction bottom at zone-boundary point k = (0, 1, 0), so the electrons' masses may differ from these.", "HSE06 puts the valence top in the other spin, so the holes' masses may differ from these.", "The gap of these bands, 1.09 eV, is well under HSE06's, 3.17, so their edges may be other states than the real ones, or have other shapes.", "The conduction band may be cerium's 4f, which r²SCAN misplaces.", "The remaining notes are on the crystal's structure and ground state.", "The magnetic order is undecided, since the lowest states are too close to rank with confidence. The spins lie 7.8 Å or more apart and hardly couple, so they would be paramagnetic at all but the lowest temperatures.", "Beside the open 4f shell of trivalent Ce, the gap in r²SCAN+rVV10 usually opens at the 4f levels, and one of this size was typically a third of HSE06's in our tests."], "on_the_method": {"known_error": "We have no test on magnets or on bands as narrow as its electrons' and holes', whose masses depend strongly on the functional, and whose real carriers often hop as small polarons."}}, "run_times": {"this_property": ["r²SCAN+rVV10 single point with band energies, 5 runs (12 atoms, 100 k-points, spin-polarised): from 88 s (bands at 46 k-points) to 3.6 min (bands at 320 k-points) on 16 vCPUs (Intel Xeon), summing to 15 min.", "BoltzTraP2, band interpolation and Boltzmann transport (12 atoms, 10 bands, 415 irreducible k-points): 5 s on 4 vCPUs (AMD EPYC).", "Together these used 3.9 vCPU-hours."]}}